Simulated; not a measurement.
{"formula": "Ag3TeS", "space_group": "R-3", "property": "Bader charges", "method": {"name": "r²SCAN, with Bader's analysis of the density", "program": "our DFT code", "known_error": "In our tests on over 100 crystals, our DFT code's and VASP's mean charges of an element differed by 0.01 e in the median, and by about 0.3 e at most, in perchlorates, where our DFT code's match a calculation with all the electrons."}, "notes": ["A Bader charge is not an oxidation state: in a salt it's usually smaller, and in an alloy it also counts how the atoms share the space.", "Our own script averages the atoms' charges, and gives any maximum of the density on a bond between two like atoms of a non-metal or metalloid to those atoms.", "Electrons between the atoms, as in an electride, count as an atom's unless the density has a maximum there.", "The values leave out spin–orbit coupling."], "caution": "The crystal's structure or ground state is in some doubt; see the notes after the results.", "structure": {"cell": {"a": 6.783, "c": 16.428}, "sites": [["Ag", "18f", 0.0307, 0.254, 0.0723], ["Te", "6c", 0, 0, 0.231], ["S", "6c", 0, 0, 0.4365]], "relaxed_in": "r²SCAN", "starting_structure": "a calculated one from the Alexandria database"}, "values": {"mean_charges_e": {"Ag": 0.21, "Te": -0.23, "S": -0.4}, "mean_basin_volumes_Å3": {"Ag": 19.3, "Te": 30.6, "S": 20.5}}, "ground_state": {"method": "r²SCAN", "program": "our DFT code", "energy_above_hull_meV_per_atom": 100, "magnetic_order": "none"}, "notes_on_the_results": {"notes": ["The remaining notes are on the crystal's structure and ground state.", "Another structure of this formula, one from Alexandria in space group P-1, lies 40 meV per atom below the crystal."]}, "run_times": {"this_property": ["Our DFT code, r²SCAN single point with Bader charges (10 atoms, 432 k-points): 6 s on 16 vCPUs (AMD EPYC)."]}}